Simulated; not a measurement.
{"formula": "LaCo2SiC", "space_group": "Cmcm", "property": "orbital make-up of the electronic states", "method": {"name": "r²SCAN, with Löwdin's projections of the states", "program": "our DFT code", "known_error": "In our tests on 61 crystals, our DFT code and VASP agreed within 0.05 eV on a centre and 1 point on a share nine times in ten, but another choice of orbitals often changes a share by 10 to 60% of itself, and typically moves a centre by 0.1 eV, or by 0.3 for an early metal's d and 0.7 for a metal's p."}, "notes": ["Our DFT code projects the states on free atoms' orbitals, made orthogonal by Löwdin's method, and our own script averages over energy, so counts and shares are approximate.", "A shell's centre is the mean energy of the middle 80% of its filled states, over all its element's atoms, and its marks are the means around their 10% and 90% points. Its count includes its share of the bonds, so a formally empty shell has one too.", "Energies are from the Fermi level, and states are counted down to −12 eV, or −17 for La 5d, Si 3p and C 2p. A shell may have gaps between its marks, so its centre is a mean and needn't be a level. Weight in a distant band can pull a mark far out, and the centre too.", "Densities of states are of both spins, and are converged to about 5%, except beside narrow peaks and in dips. Those at the Fermi level are averaged over about 0.1 eV, so beside a steep edge they take in its tail.", "The rest of the states lies in shells that aren't named, such as most elements' outer s, or in no orbital, as between the atoms. Most metals' empty p shells aren't projected on, so their neighbours' counts and shares take in part of that weight.", "The d shell of La is wide enough to take in part of the neighbours' states, so its weight in the filled states and at the Fermi level can be too high.", "The f shell of La is empty in the free atom, so its count is mixed in from other states, and its weight in the filled states and at the Fermi level depends much on the projection.", "The remaining notes are on the crystal's structure and ground state.", "r²SCAN puts the magnetic metals Cr, Fe and Co too low in energy beside many of their compounds, so one that has been made can seem unstable, most of all where that element is among its competing phases."], "caution": "The crystal's structure or ground state is in some doubt; see the notes after the results.", "structure": {"cell": {"a": 3.953, "b": 10.642, "c": 6.767}, "sites": [["La", "4c", 0, 0.4418, 0.25], ["Co", "8f", 0, 0.162, 0.0579], ["Si", "4c", 0, 0.7243, 0.25], ["C", "4a", 0, 0, 0]], "relaxed_in": "r²SCAN", "starting_structure": "a calculated one from the Alexandria database"}, "values": {"filled_shells": {"La 5d": {"electrons_per_atom": 2.3, "centre_eV": null, "lower_mark_eV": null, "upper_mark_eV": -0.7}, "La 4f": {"electrons_per_atom": 0.2, "centre_eV": -2.38, "lower_mark_eV": -6.6, "upper_mark_eV": -0.5}, "Co 3d": {"electrons_per_atom": 7.8, "centre_eV": -2.15, "lower_mark_eV": -4.2, "upper_mark_eV": -0.7}, "Si 3p": {"electrons_per_atom": 3.0, "centre_eV": -3.3, "lower_mark_eV": -6.0, "upper_mark_eV": -1.2}, "C 2p": {"electrons_per_atom": 3.1, "centre_eV": -3.84, "lower_mark_eV": -6.5, "upper_mark_eV": -1.5}}, "states_at_the_fermi_level_per_eV_per_atom": 0.34, "mean_states_per_eV_per_atom_in_ranges_from_the_fermi_level": {"−1.5 to 0 eV": 0.93, "−0.3 to 0 eV": 0.41, "0 to 0.3 eV": 0.36, "0 to 1.5 eV": 0.64}, "shares_at_the_fermi_level_percent": {"Co 3d": 59, "La 5d": 13, "C 2p": 10, "Si 3p": 8, "La 4f": 3, "the rest": 7}, "states_at_the_fermi_level_per_eV_per_atom_of_its_element": {"La 5d": 0.22, "La 4f": 0.043, "Co 3d": 0.5, "Si 3p": 0.13, "C 2p": 0.17}}, "ground_state": {"method": "r²SCAN", "program": "our DFT code", "energy_above_hull_meV_per_atom": 76, "magnetic_order": "antiferromagnetic", "kind_of_order_is_decided_in_this_method": false}, "notes_on_the_results": {"notes": ["Part of La 5d lies far down, among the s bands, which pull its lower mark down to −9.8 eV, and can pull its centre too, which comes out at −3.52 eV, so neither is given as a value.", "Within 1.5 eV of the Fermi level the density of states, per eV and atom and averaged over about 0.1 eV, is highest (1.56) at −1.35 eV. It stays above half of that from −2.43 to −0.68 eV, which reaches beyond those 1.5 eV. Within 1.5 eV of the Fermi level it is lowest (0.31) at −0.05 eV.", "The remaining notes are on the crystal's structure and ground state.", "The magnetic order is undecided, since the lowest states are too close to rank with confidence. DFT often gives a metal weak moments that the real one lacks, so this one's may not be real."]}, "run_times": {"this_property": ["Our DFT code, r²SCAN single point with density of states (20 atoms, 210 k-points, 1,170-point k-mesh for the density of states, spin-polarised): 3.6 min on 16 vCPUs (Intel Xeon)."]}}